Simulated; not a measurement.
{"formula": "Bi14Mo5O36", "space_group": "C2", "property": "infrared spectrum", "method": {"name": "r²SCAN, from the harmonic vibrations at Γ and the Born charges", "program": "dft", "known_error": "In our tests of r²SCAN on 200 measured infrared and Raman lines of 41 crystals, half of the frequencies were within 1.6% and nine in ten within 7%, soft ones worst, but no intensity was compared with a measurement."}, "notes": ["By symmetry, the optical modes are 80A + 82B, seen in both Raman and infrared spectra.", "Only a few kinds of bond are examined in naming a mode's motion, so it may also stretch others.", "The lines are at their harmonic, transverse frequencies. Stability away from Γ wasn't calculated. Intensities are areas, averaged over directions and for a mole of the formula as it's written. A relative one has the largest as 100. Brackets give the direction of the field that is absorbed. Only the main shares of the kinetic energy are given.", "r²SCAN can greatly overstate the polar distortion of a salt of Pb or Bi, and the frequencies and the static permittivity may then be well off.", "The values leave out spin–orbit coupling."], "caution": "Some of these results are doubtful; see the notes after them.", "values": {"infrared_active_lines": 162, "strongest_line_cm-1": 738, "its_intensity_km_per_mol": 4845, "total_intensity_km_per_mol": 62199, "highest_polar_longitudinal_frequency_cm-1": 901, "lines": [{"frequency_cm-1": 28, "symmetry": "A (∥ b)", "relative_intensity": 0, "raman_active": true, "kinetic_energy": "Bi 46%, O 38%, Mo 16%"}, {"frequency_cm-1": 29, "symmetry": "B (⊥ b)", "relative_intensity": 0, "raman_active": true, "kinetic_energy": "Bi 64%, O 29%"}, {"frequency_cm-1": 34, "symmetry": "A (∥ b)", "relative_intensity": 3, "raman_active": true, "kinetic_energy": "Bi 57%, O 31%"}, {"frequency_cm-1": 34, "symmetry": "B (⊥ b)", "relative_intensity": 0, "raman_active": true, "kinetic_energy": "Bi 81%"}, {"frequency_cm-1": 38, "symmetry": "A (∥ b)", "relative_intensity": 0, "raman_active": true, "kinetic_energy": "Bi 60%, O 29%"}, {"frequency_cm-1": 41, "symmetry": "B (⊥ b)", "relative_intensity": 2, "raman_active": true, "kinetic_energy": "Bi 54%, O 27%, Mo 19%"}, {"frequency_cm-1": 46, "symmetry": "B (⊥ b)", "relative_intensity": 1, "raman_active": true, "kinetic_energy": "Bi 84%"}, {"frequency_cm-1": 48, "symmetry": "B (⊥ b)", "relative_intensity": 2, "raman_active": true, "kinetic_energy": "Bi 41%, O 31%, Mo 28%"}, {"frequency_cm-1": 49, "symmetry": "A (∥ b)", "relative_intensity": 2, "raman_active": true, "kinetic_energy": "Bi 74%"}, {"frequency_cm-1": 53, "symmetry": "B (⊥ b)", "relative_intensity": 1, "raman_active": true, "kinetic_energy": "Bi 73%, O 23%"}, {"frequency_cm-1": 55, "symmetry": "B (⊥ b)", "relative_intensity": 6, "raman_active": true, "kinetic_energy": "Bi 43%, O 40%, Mo 16%"}, {"frequency_cm-1": 57, "symmetry": "A (∥ b)", "relative_intensity": 0, "raman_active": true, "kinetic_energy": "Bi 56%, O 32%"}, {"frequency_cm-1": 59, "symmetry": "A (∥ b)", "relative_intensity": 0, "raman_active": true, "kinetic_energy": "Bi 69%, O 17%"}, {"frequency_cm-1": 60, "symmetry": "A (∥ b)", "relative_intensity": 0, "raman_active": true, "kinetic_energy": "Bi 89%"}, {"frequency_cm-1": 63, "symmetry": "B (⊥ b)", "relative_intensity": 0, "raman_active": true, "kinetic_energy": "Bi 75%, O 15%"}, {"frequency_cm-1": 64, "symmetry": "B (⊥ b)", "relative_intensity": 6, "raman_active": true, "kinetic_energy": "Bi 67%, O 20%"}, {"frequency_cm-1": 65, "symmetry": "A (∥ b)", "relative_intensity": 2, "raman_active": true, "kinetic_energy": "Bi 56%, O 25%, Mo 19%"}, {"frequency_cm-1": 69, "symmetry": "B (⊥ b)", "relative_intensity": 0, "raman_active": true, "kinetic_energy": "Bi 71%"}, {"frequency_cm-1": 69, "symmetry": "A (∥ b)", "relative_intensity": 3, "raman_active": true, "kinetic_energy": "Bi 83%"}, {"frequency_cm-1": 70, "symmetry": "A (∥ b)", "relative_intensity": 1, "raman_active": true, "kinetic_energy": "Bi 67%, O 18%"}, {"frequency_cm-1": 73, "symmetry": "B (⊥ b)", "relative_intensity": 8, "raman_active": true, "kinetic_energy": "Bi 57%, O 23%, Mo 20%"}, {"frequency_cm-1": 73, "symmetry": "A (∥ b)", "relative_intensity": 5, "raman_active": true, "kinetic_energy": "Bi 66%, O 20%"}, {"frequency_cm-1": 74, "symmetry": "A (∥ b)", "relative_intensity": 5, "raman_active": true, "kinetic_energy": "Bi 83%"}, {"frequency_cm-1": 74, "symmetry": "B (⊥ b)", "relative_intensity": 2, "raman_active": true, "kinetic_energy": "Bi 78%"}, {"frequency_cm-1": 76, "symmetry": "B (⊥ b)", "relative_intensity": 0, "raman_active": true, "kinetic_energy": "Bi 67%, O 20%"}, {"frequency_cm-1": 77, "symmetry": "B (⊥ b)", "relative_intensity": 3, "raman_active": true, "kinetic_energy": "Bi 51%, Mo 25%, O 24%"}, {"frequency_cm-1": 78, "symmetry": "A (∥ b)", "relative_intensity": 1, "raman_active": true, "kinetic_energy": "Bi 55%, O 24%, Mo 21%"}, {"frequency_cm-1": 82, "symmetry": "B (⊥ b)", "relative_intensity": 3, "raman_active": true, "kinetic_energy": "Bi 57%, O 22%, Mo 21%"}, {"frequency_cm-1": 82, "symmetry": "A (∥ b)", "relative_intensity": 5, "raman_active": true, "kinetic_energy": "Bi 51%, Mo 26%, O 24%"}, {"frequency_cm-1": 86, "symmetry": "A (∥ b)", "relative_intensity": 4, "raman_active": true, "kinetic_energy": "Bi 65%, O 18%, Mo 17%"}, {"frequency_cm-1": 90, "symmetry": "B (⊥ b)", "relative_intensity": 2, "raman_active": true, "kinetic_energy": "Bi 53%, O 27%, Mo 20%"}, {"frequency_cm-1": 91, "symmetry": "B (⊥ b)", "relative_intensity": 5, "raman_active": true, "kinetic_energy": "Bi 68%, O 24%"}, {"frequency_cm-1": 91, "symmetry": "A (∥ b)", "relative_intensity": 0, "raman_active": true, "kinetic_energy": "Bi 71%, O 15%"}, {"frequency_cm-1": 92, "symmetry": "A (∥ b)", "relative_intensity": 0, "raman_active": true, "kinetic_energy": "Bi 49%, O 36%, Mo 15%"}, {"frequency_cm-1": 94, "symmetry": "B (⊥ b)", "relative_intensity": 3, "raman_active": true, "kinetic_energy": "O 40%, Bi 37%, Mo 23%"}, {"frequency_cm-1": 95, "symmetry": "A (∥ b)", "relative_intensity": 0, "raman_active": true, "kinetic_energy": "Bi 49%, O 27%, Mo 24%"}, {"frequency_cm-1": 95, "symmetry": "B (⊥ b)", "relative_intensity": 14, "raman_active": true, "kinetic_energy": "Bi 48%, O 29%, Mo 23%"}, {"frequency_cm-1": 100, "symmetry": "A (∥ b)", "relative_intensity": 3, "raman_active": true, "kinetic_energy": "O 44%, Bi 43%"}, {"frequency_cm-1": 101, "symmetry": "B (⊥ b)", "relative_intensity": 14, "raman_active": true, "kinetic_energy": "Bi 61%, O 24%, Mo 16%"}, {"frequency_cm-1": 104, "symmetry": "A (∥ b)", "relative_intensity": 0, "raman_active": true, "kinetic_energy": "Bi 44%, O 34%, Mo 22%"}, {"frequency_cm-1": 104, "symmetry": "B (⊥ b)", "relative_intensity": 0, "raman_active": true, "kinetic_energy": "Bi 62%, O 33%"}, {"frequency_cm-1": 112, "symmetry": "A (∥ b)", "relative_intensity": 0, "raman_active": true, "kinetic_energy": "O 49%, Bi 33%, Mo 18%"}, {"frequency_cm-1": 114, "symmetry": "B (⊥ b)", "relative_intensity": 1, "raman_active": true, "kinetic_energy": "Bi 41%, O 34%, Mo 25%"}, {"frequency_cm-1": 119, "symmetry": "A (∥ b)", "relative_intensity": 0, "raman_active": true, "kinetic_energy": "Bi 70%, O 27%"}, {"frequency_cm-1": 121, "symmetry": "B (⊥ b)", "relative_intensity": 2, "raman_active": true, "kinetic_energy": "O 66%, Mo 22%"}, {"frequency_cm-1": 121, "symmetry": "A (∥ b)", "relative_intensity": 0, "raman_active": true, "kinetic_energy": "Bi 56%, O 34%"}, {"frequency_cm-1": 124, "symmetry": "B (⊥ b)", "relative_intensity": 1, "raman_active": true, "kinetic_energy": "Bi 77%, O 20%"}, {"frequency_cm-1": 128, "symmetry": "A (∥ b)", "relative_intensity": 0, "raman_active": true, "kinetic_energy": "O 51%, Bi 32%, Mo 17%"}, {"frequency_cm-1": 130, "symmetry": "B (⊥ b)", "relative_intensity": 5, "raman_active": true, "kinetic_energy": "Bi 68%, O 26%"}, {"frequency_cm-1": 133, "symmetry": "A (∥ b)", "relative_intensity": 0, "raman_active": true, "kinetic_energy": "Bi 74%, O 20%"}, {"frequency_cm-1": 136, "symmetry": "B (⊥ b)", "relative_intensity": 0, "raman_active": true, "kinetic_energy": "Bi 56%, O 41%"}, {"frequency_cm-1": 139, "symmetry": "A (∥ b)", "relative_intensity": 1, "raman_active": true, "kinetic_energy": "Bi 83%"}, {"frequency_cm-1": 139, "symmetry": "B (⊥ b)", "relative_intensity": 0, "raman_active": true, "kinetic_energy": "Bi 45%, O 44%"}, {"frequency_cm-1": 140, "symmetry": "B (⊥ b)", "relative_intensity": 0, "raman_active": true, "kinetic_energy": "Bi 61%, O 29%"}, {"frequency_cm-1": 141, "symmetry": "A (∥ b)", "relative_intensity": 0, "raman_active": true, "kinetic_energy": "Bi 48%, O 30%, Mo 22%"}, {"frequency_cm-1": 146, "symmetry": "A (∥ b)", "relative_intensity": 0, "raman_active": true, "kinetic_energy": "Bi 63%, O 28%"}, {"frequency_cm-1": 147, "symmetry": "B (⊥ b)", "relative_intensity": 0, "raman_active": true, "kinetic_energy": "Bi 48%, O 44%"}, {"frequency_cm-1": 150, "symmetry": "A (∥ b)", "relative_intensity": 0, "raman_active": true, "kinetic_energy": "Bi 71%, O 24%"}, {"frequency_cm-1": 154, "symmetry": "A (∥ b)", "relative_intensity": 0, "raman_active": true, "kinetic_energy": "Bi 83%"}, {"frequency_cm-1": 157, "symmetry": "B (⊥ b)", "relative_intensity": 2, "raman_active": true, "kinetic_energy": "O 58%, Bi 24%, Mo 18%"}, {"frequency_cm-1": 158, "symmetry": "B (⊥ b)", "relative_intensity": 0, "raman_active": true, "kinetic_energy": "O 50%, Bi 35%"}, {"frequency_cm-1": 162, "symmetry": "B (⊥ b)", "relative_intensity": 3, "raman_active": true, "kinetic_energy": "O 64%, Bi 34%"}, {"frequency_cm-1": 171, "symmetry": "B (⊥ b)", "relative_intensity": 1, "raman_active": true, "kinetic_energy": "O 71%, Mo 19%"}, {"frequency_cm-1": 171, "symmetry": "A (∥ b)", "relative_intensity": 3, "raman_active": true, "kinetic_energy": "O 73%, Mo 18%"}, {"frequency_cm-1": 182, "symmetry": "A (∥ b)", "relative_intensity": 0, "raman_active": true, "kinetic_energy": "O 86%", "motion": "turns MoO₄ groups"}, {"frequency_cm-1": 183, "symmetry": "B (⊥ b)", "relative_intensity": 4, "raman_active": true, "kinetic_energy": "O 83%"}, {"frequency_cm-1": 187, "symmetry": "A (∥ b)", "relative_intensity": 0, "raman_active": true, "kinetic_energy": "O 79%, Bi 20%"}, {"frequency_cm-1": 193, "symmetry": "A (∥ b)", "relative_intensity": 3, "raman_active": true, "kinetic_energy": "O 86%", "motion": "turns MoO₄ groups"}, {"frequency_cm-1": 197, "symmetry": "B (⊥ b)", "relative_intensity": 8, "raman_active": true, "kinetic_energy": "O 86%"}, {"frequency_cm-1": 199, "symmetry": "A (∥ b)", "relative_intensity": 0, "raman_active": true, "kinetic_energy": "O 67%, Bi 29%"}, {"frequency_cm-1": 203, "symmetry": "B (⊥ b)", "relative_intensity": 52, "raman_active": true, "kinetic_energy": "O 76%, Bi 21%"}, {"frequency_cm-1": 207, "symmetry": "A (∥ b)", "relative_intensity": 0, "raman_active": true, "kinetic_energy": "O 75%, Bi 23%"}, {"frequency_cm-1": 208, "symmetry": "B (⊥ b)", "relative_intensity": 4, "raman_active": true, "kinetic_energy": "O 81%"}, {"frequency_cm-1": 217, "symmetry": "A (∥ b)", "relative_intensity": 6, "raman_active": true, "kinetic_energy": "O 86%"}, {"frequency_cm-1": 217, "symmetry": "B (⊥ b)", "relative_intensity": 16, "raman_active": true, "kinetic_energy": "O 82%"}, {"frequency_cm-1": 229, "symmetry": "B (⊥ b)", "relative_intensity": 0, "raman_active": true, "kinetic_energy": "O 90%", "motion": "stretches Bi–O"}, {"frequency_cm-1": 234, "symmetry": "A (∥ b)", "relative_intensity": 2, "raman_active": true, "kinetic_energy": "O 81%"}, {"frequency_cm-1": 238, "symmetry": "B (⊥ b)", "relative_intensity": 1, "raman_active": true, "kinetic_energy": "O 84%"}, {"frequency_cm-1": 246, "symmetry": "B (⊥ b)", "relative_intensity": 4, "raman_active": true, "kinetic_energy": "O 80%"}, {"frequency_cm-1": 250, "symmetry": "B (⊥ b)", "relative_intensity": 3, "raman_active": true, "kinetic_energy": "O 90%"}, {"frequency_cm-1": 251, "symmetry": "A (∥ b)", "relative_intensity": 51, "raman_active": true, "kinetic_energy": "O 87%", "motion": "stretches Bi–O"}, {"frequency_cm-1": 259, "symmetry": "A (∥ b)", "relative_intensity": 13, "raman_active": true, "kinetic_energy": "O 91%"}, {"frequency_cm-1": 265, "symmetry": "B (⊥ b)", "relative_intensity": 0, "raman_active": true, "kinetic_energy": "O 91%", "motion": "bends MoO₄ groups"}, {"frequency_cm-1": 267, "symmetry": "A (∥ b)", "relative_intensity": 13, "raman_active": true, "kinetic_energy": "O 93%"}, {"frequency_cm-1": 268, "symmetry": "B (⊥ b)", "relative_intensity": 3, "raman_active": true, "kinetic_energy": "O 95%", "motion": "bends MoO₄ groups"}, {"frequency_cm-1": 271, "symmetry": "A (∥ b)", "relative_intensity": 28, "raman_active": true, "kinetic_energy": "O 90%"}, {"frequency_cm-1": 276, "symmetry": "B (⊥ b)", "relative_intensity": 22, "raman_active": true, "kinetic_energy": "O 90%"}, {"frequency_cm-1": 278, "symmetry": "A (∥ b)", "relative_intensity": 8, "raman_active": true, "kinetic_energy": "O 90%"}, {"frequency_cm-1": 285, "symmetry": "A (∥ b)", "relative_intensity": 0, "raman_active": true, "kinetic_energy": "O 92%", "motion": "bends MoO₄ groups"}, {"frequency_cm-1": 287, "symmetry": "A (∥ b)", "relative_intensity": 2, "raman_active": true, "kinetic_energy": "O 96%", "motion": "bends MoO₄ groups"}, {"frequency_cm-1": 297, "symmetry": "B (⊥ b)", "relative_intensity": 4, "raman_active": true, "kinetic_energy": "O 93%"}, {"frequency_cm-1": 299, "symmetry": "B (⊥ b)", "relative_intensity": 2, "raman_active": true, "kinetic_energy": "O 89%"}, {"frequency_cm-1": 304, "symmetry": "A (∥ b)", "relative_intensity": 0, "raman_active": true, "kinetic_energy": "O 93%", "motion": "bends MoO₄ groups"}, {"frequency_cm-1": 308, "symmetry": "B (⊥ b)", "relative_intensity": 10, "raman_active": true, "kinetic_energy": "O 92%", "motion": "bends MoO₄ groups"}, {"frequency_cm-1": 311, "symmetry": "A (∥ b)", "relative_intensity": 7, "raman_active": true, "kinetic_energy": "O 93%", "motion": "bends MoO₄ groups"}, {"frequency_cm-1": 312, "symmetry": "A (∥ b)", "relative_intensity": 2, "raman_active": true, "kinetic_energy": "O 96%", "motion": "bends MoO₄ groups"}, {"frequency_cm-1": 313, "symmetry": "B (⊥ b)", "relative_intensity": 14, "raman_active": true, "kinetic_energy": "O 95%"}, {"frequency_cm-1": 319, "symmetry": "B (⊥ b)", "relative_intensity": 3, "raman_active": true, "kinetic_energy": "O 94%", "motion": "bends MoO₄ groups"}, {"frequency_cm-1": 322, "symmetry": "A (∥ b)", "relative_intensity": 10, "raman_active": true, "kinetic_energy": "O 87%", "motion": "bends MoO₄ groups"}, {"frequency_cm-1": 336, "symmetry": "B (⊥ b)", "relative_intensity": 28, "raman_active": true, "kinetic_energy": "O 98%", "motion": "bends MoO₄ groups"}, {"frequency_cm-1": 337, "symmetry": "A (∥ b)", "relative_intensity": 0, "raman_active": true, "kinetic_energy": "O 94%", "motion": "bends MoO₄ groups"}, {"frequency_cm-1": 341, "symmetry": "A (∥ b)", "relative_intensity": 2, "raman_active": true, "kinetic_energy": "O 98%", "motion": "stretches Bi–O"}, {"frequency_cm-1": 342, "symmetry": "B (⊥ b)", "relative_intensity": 8, "raman_active": true, "kinetic_energy": "O 93%", "motion": "stretches Bi–O"}, {"frequency_cm-1": 343, "symmetry": "B (⊥ b)", "relative_intensity": 9, "raman_active": true, "kinetic_energy": "O 93%", "motion": "stretches Bi–O"}, {"frequency_cm-1": 348, "symmetry": "A (∥ b)", "relative_intensity": 0, "raman_active": true, "kinetic_energy": "O 95%", "motion": "bends MoO₄ groups"}, {"frequency_cm-1": 350, "symmetry": "B (⊥ b)", "relative_intensity": 6, "raman_active": true, "kinetic_energy": "O 94%", "motion": "bends MoO₄ groups"}, {"frequency_cm-1": 354, "symmetry": "A (∥ b)", "relative_intensity": 2, "raman_active": true, "kinetic_energy": "O 92%", "motion": "bends MoO₄ groups"}, {"frequency_cm-1": 357, "symmetry": "B (⊥ b)", "relative_intensity": 2, "raman_active": true, "kinetic_energy": "O 90%", "motion": "bends MoO₄ groups"}, {"frequency_cm-1": 360, "symmetry": "B (⊥ b)", "relative_intensity": 0, "raman_active": true, "kinetic_energy": "O 93%", "motion": "bends MoO₄ groups"}, {"frequency_cm-1": 365, "symmetry": "B (⊥ b)", "relative_intensity": 31, "raman_active": true, "kinetic_energy": "O 94%", "motion": "stretches Bi–O"}, {"frequency_cm-1": 367, "symmetry": "A (∥ b)", "relative_intensity": 1, "raman_active": true, "kinetic_energy": "O 92%", "motion": "bends MoO₄ groups"}, {"frequency_cm-1": 369, "symmetry": "A (∥ b)", "relative_intensity": 0, "raman_active": true, "kinetic_energy": "O 97%", "motion": "bends MoO₄ groups"}, {"frequency_cm-1": 373, "symmetry": "A (∥ b)", "relative_intensity": 1, "raman_active": true, "kinetic_energy": "O 93%", "motion": "bends MoO₄ groups"}, {"frequency_cm-1": 376, "symmetry": "B (⊥ b)", "relative_intensity": 2, "raman_active": true, "kinetic_energy": "O 94%", "motion": "bends MoO₄ groups"}, {"frequency_cm-1": 381, "symmetry": "A (∥ b)", "relative_intensity": 5, "raman_active": true, "kinetic_energy": "O 95%", "motion": "stretches Bi–O"}, {"frequency_cm-1": 384, "symmetry": "B (⊥ b)", "relative_intensity": 1, "raman_active": true, "kinetic_energy": "O 89%", "motion": "bends MoO₄ groups"}, {"frequency_cm-1": 387, "symmetry": "A (∥ b)", "relative_intensity": 38, "raman_active": true, "kinetic_energy": "O 96%", "motion": "stretches Bi–O"}, {"frequency_cm-1": 390, "symmetry": "B (⊥ b)", "relative_intensity": 1, "raman_active": true, "kinetic_energy": "O 97%", "motion": "stretches Bi–O"}, {"frequency_cm-1": 393, "symmetry": "A (∥ b)", "relative_intensity": 6, "raman_active": true, "kinetic_energy": "O 97%", "motion": "stretches Bi–O"}, {"frequency_cm-1": 406, "symmetry": "A (∥ b)", "relative_intensity": 7, "raman_active": true, "kinetic_energy": "O 98%", "motion": "stretches Bi–O"}, {"frequency_cm-1": 409, "symmetry": "B (⊥ b)", "relative_intensity": 3, "raman_active": true, "kinetic_energy": "O 98%", "motion": "stretches Bi–O"}, {"frequency_cm-1": 413, "symmetry": "A (∥ b)", "relative_intensity": 2, "raman_active": true, "kinetic_energy": "O 98%", "motion": "stretches Bi–O"}, {"frequency_cm-1": 416, "symmetry": "B (⊥ b)", "relative_intensity": 41, "raman_active": true, "kinetic_energy": "O 96%", "motion": "stretches Bi–O"}, {"frequency_cm-1": 430, "symmetry": "A (∥ b)", "relative_intensity": 0, "raman_active": true, "kinetic_energy": "O 98%", "motion": "stretches Bi–O"}, {"frequency_cm-1": 431, "symmetry": "B (⊥ b)", "relative_intensity": 14, "raman_active": true, "kinetic_energy": "O 98%", "motion": "stretches Bi–O"}, {"frequency_cm-1": 438, "symmetry": "B (⊥ b)", "relative_intensity": 14, "raman_active": true, "kinetic_energy": "O 98%", "motion": "stretches Bi–O"}, {"frequency_cm-1": 440, "symmetry": "A (∥ b)", "relative_intensity": 0, "raman_active": true, "kinetic_energy": "O 97%", "motion": "stretches Bi–O"}, {"frequency_cm-1": 453, "symmetry": "A (∥ b)", "relative_intensity": 3, "raman_active": true, "kinetic_energy": "O 95%", "motion": "stretches Bi–O"}, {"frequency_cm-1": 456, "symmetry": "B (⊥ b)", "relative_intensity": 39, "raman_active": true, "kinetic_energy": "O 95%", "motion": "stretches Bi–O"}, {"frequency_cm-1": 477, "symmetry": "A (∥ b)", "relative_intensity": 0, "raman_active": true, "kinetic_energy": "O 97%", "motion": "stretches Bi–O"}, {"frequency_cm-1": 482, "symmetry": "B (⊥ b)", "relative_intensity": 60, "raman_active": true, "kinetic_energy": "O 96%", "motion": "stretches Bi–O"}, {"frequency_cm-1": 492, "symmetry": "A (∥ b)", "relative_intensity": 0, "raman_active": true, "kinetic_energy": "O 98%", "motion": "stretches Bi–O"}, {"frequency_cm-1": 498, "symmetry": "B (⊥ b)", "relative_intensity": 29, "raman_active": true, "kinetic_energy": "O 95%", "motion": "stretches Bi–O"}, {"frequency_cm-1": 508, "symmetry": "B (⊥ b)", "relative_intensity": 0, "raman_active": true, "kinetic_energy": "O 97%", "motion": "stretches Bi–O"}, {"frequency_cm-1": 516, "symmetry": "A (∥ b)", "relative_intensity": 0, "raman_active": true, "kinetic_energy": "O 96%", "motion": "stretches Bi–O"}, {"frequency_cm-1": 523, "symmetry": "A (∥ b)", "relative_intensity": 0, "raman_active": true, "kinetic_energy": "O 96%", "motion": "stretches Bi–O"}, {"frequency_cm-1": 531, "symmetry": "B (⊥ b)", "relative_intensity": 9, "raman_active": true, "kinetic_energy": "O 98%", "motion": "stretches Bi–O"}, {"frequency_cm-1": 540, "symmetry": "B (⊥ b)", "relative_intensity": 10, "raman_active": true, "kinetic_energy": "O 98%", "motion": "stretches Bi–O"}, {"frequency_cm-1": 558, "symmetry": "A (∥ b)", "relative_intensity": 1, "raman_active": true, "kinetic_energy": "O 98%", "motion": "stretches Bi–O"}, {"frequency_cm-1": 583, "symmetry": "B (⊥ b)", "relative_intensity": 22, "raman_active": true, "kinetic_energy": "O 97%", "motion": "stretches Bi–O"}, {"frequency_cm-1": 626, "symmetry": "B (⊥ b)", "relative_intensity": 2, "raman_active": true, "kinetic_energy": "O 97%", "motion": "stretches Bi–O"}, {"frequency_cm-1": 628, "symmetry": "A (∥ b)", "relative_intensity": 2, "raman_active": true, "kinetic_energy": "O 97%", "motion": "stretches Bi–O"}, {"frequency_cm-1": 707, "symmetry": "A (∥ b)", "relative_intensity": 31, "raman_active": true, "kinetic_energy": "O 78%, Mo 22%", "motion": "stretches Mo–O antisymmetrically"}, {"frequency_cm-1": 710, "symmetry": "B (⊥ b)", "relative_intensity": 30, "raman_active": true, "kinetic_energy": "O 78%, Mo 22%", "motion": "stretches Mo–O antisymmetrically"}, {"frequency_cm-1": 736, "symmetry": "B (⊥ b)", "relative_intensity": 9, "raman_active": true, "kinetic_energy": "O 83%, Mo 17%", "motion": "stretches Mo–O antisymmetrically"}, {"frequency_cm-1": 738, "symmetry": "A (∥ b)", "relative_intensity": 100, "raman_active": true, "kinetic_energy": "O 83%, Mo 16%", "motion": "stretches Mo–O antisymmetrically"}, {"frequency_cm-1": 747, "symmetry": "B (⊥ b)", "relative_intensity": 83, "raman_active": true, "kinetic_energy": "O 84%, Mo 15%", "motion": "stretches Mo–O antisymmetrically"}, {"frequency_cm-1": 760, "symmetry": "B (⊥ b)", "relative_intensity": 11, "raman_active": true, "kinetic_energy": "O 77%, Mo 23%", "motion": "stretches Mo–O antisymmetrically"}, {"frequency_cm-1": 762, "symmetry": "A (∥ b)", "relative_intensity": 4, "raman_active": true, "kinetic_energy": "O 76%, Mo 24%", "motion": "stretches Mo–O antisymmetrically"}, {"frequency_cm-1": 764, "symmetry": "A (∥ b)", "relative_intensity": 0, "raman_active": true, "kinetic_energy": "O 84%, Mo 15%", "motion": "stretches Mo–O antisymmetrically"}, {"frequency_cm-1": 772, "symmetry": "B (⊥ b)", "relative_intensity": 24, "raman_active": true, "kinetic_energy": "O 82%, Mo 18%", "motion": "stretches Mo–O antisymmetrically"}, {"frequency_cm-1": 780, "symmetry": "A (∥ b)", "relative_intensity": 20, "raman_active": true, "kinetic_energy": "O 80%, Mo 20%", "motion": "stretches Mo–O antisymmetrically"}, {"frequency_cm-1": 796, "symmetry": "B (⊥ b)", "relative_intensity": 13, "raman_active": true, "kinetic_energy": "O 79%, Mo 21%", "motion": "stretches Mo–O antisymmetrically"}, {"frequency_cm-1": 807, "symmetry": "B (⊥ b)", "relative_intensity": 31, "raman_active": true, "kinetic_energy": "O 81%, Mo 19%", "motion": "stretches Mo–O antisymmetrically"}, {"frequency_cm-1": 811, "symmetry": "A (∥ b)", "relative_intensity": 2, "raman_active": true, "kinetic_energy": "O 83%, Mo 17%", "motion": "stretches Mo–O antisymmetrically"}, {"frequency_cm-1": 816, "symmetry": "A (∥ b)", "relative_intensity": 0, "raman_active": true, "kinetic_energy": "O 79%, Mo 20%", "motion": "stretches Mo–O antisymmetrically"}, {"frequency_cm-1": 829, "symmetry": "B (⊥ b)", "relative_intensity": 77, "raman_active": true, "kinetic_energy": "O 80%, Mo 20%", "motion": "stretches Mo–O antisymmetrically"}, {"frequency_cm-1": 872, "symmetry": "A (∥ b)", "relative_intensity": 0, "raman_active": true, "kinetic_energy": "O 96%", "motion": "stretches Mo–O"}, {"frequency_cm-1": 876, "symmetry": "B (⊥ b)", "relative_intensity": 9, "raman_active": true, "kinetic_energy": "O 94%", "motion": "stretches Mo–O"}, {"frequency_cm-1": 889, "symmetry": "A (∥ b)", "relative_intensity": 0, "raman_active": true, "kinetic_energy": "O 99%", "motion": "stretches Mo–O symmetrically"}, {"frequency_cm-1": 899, "symmetry": "A (∥ b)", "relative_intensity": 0, "raman_active": true, "kinetic_energy": "O 97%", "motion": "stretches Mo–O symmetrically"}, {"frequency_cm-1": 899, "symmetry": "B (⊥ b)", "relative_intensity": 1, "raman_active": true, "kinetic_energy": "O 96%", "motion": "stretches Mo–O"}]}, "structure": {"cell": {"a": 34.482, "b": 5.665, "c": 8.664, "beta": 99.48}, "sites": [["Bi", "4c", 0.0263, 0, 0.327], ["Bi", "4c", 0.0518, 0.5, 0.6067], ["Bi", "4c", 0.1049, 0.4772, 0.2676], ["Bi", "4c", 0.1301, 0.9735, 0.557], ["Bi", "4c", 0.1805, 0.0077, 0.2252], ["Bi", "4c", 0.2101, 0.5616, 0.5322], ["Bi", "4c", 0.2414, 0.0032, 0.8111], ["Mo", "2a", 0, 0.4906, 0], ["Mo", "4c", 0.0813, 0.9862, 0.94], ["Mo", "4c", 0.1611, 0.5157, 0.9007], ["O", "2b", 0, 0.2136, 0.5], ["O", "2b", 0, 0.7106, 0.5], ["O", "4c", 0.0137, 0.3199, 0.8451], ["O", "4c", 0.0393, 0.6707, 0.0896], ["O", "4c", 0.0451, 0.8552, 0.7942], ["O", "4c", 0.0683, 0.1389, 0.1049], ["O", "4c", 0.0733, 0.2666, 0.4287], ["O", "4c", 0.0764, 0.7555, 0.4466], ["O", "4c", 0.1052, 0.1895, 0.8351], ["O", "4c", 0.1181, 0.7768, 0.0165], ["O", "4c", 0.1282, 0.6139, 0.7291], ["O", "4c", 0.1497, 0.2128, 0.3777], ["O", "4c", 0.1525, 0.7272, 0.3924], ["O", "4c", 0.1559, 0.3711, 0.0839], ["O", "4c", 0.1918, 0.3157, 0.819], ["O", "4c", 0.195, 0.7467, 0.9577], ["O", "4c", 0.198, 0.9095, 0.6251], ["O", "4c", 0.2317, 0.7313, 0.3422], ["O", "4c", 0.2329, 0.2142, 0.3064]], "relaxed_in": "r²SCAN", "starting_structure": "a calculated one from the Materials Project"}, "ground_state": {"method": "r²SCAN", "program": "dft", "energy_above_hull_meV_per_atom": 1, "magnetic_order": "none"}, "notes_on_the_results": {"notes": ["The second strongest line, at 747 cm⁻¹, is 83% as strong as the strongest, so a small error could make them change places.", "The Born charges, as means over directions and each element's atoms, are 4.57 for Bi, 5.38 for Mo and −2.53 for O. A line's dipole needn't follow from the mean Born charges, since their principal values run from 3.29 to 5.40 for Bi and from −5.41 to −0.87 for O.", "The remaining notes are on the crystal's structure and ground state.", "Without spin–orbit coupling, a wide gap in r²SCAN of an oxide of Bi is typically within about 10% of the measured edge of absorption."]}, "run_times": {"this_property": ["r²SCAN DFPT Γ-point phonons, permittivity and Born charges with their ground state (55 atoms, 25 k-points, further k-points of its own for the field's response): 16 min on 16 vCPUs (AMD EPYC)."]}}